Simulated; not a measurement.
{"series": "Ions by the loss of OiPr from M(OiPr)3, in the gas", "what_changes": "the central atom, M", "about": "These values are gathered from the members' own records, and the series may have further members that aren't given here. A pair of members is compared in the methods that have both. The methods disagree on it if two put it in opposite orders, each by more than any stated margin, and it's otherwise too close to tell if one is within that margin. Signs are counted likewise. A percentage is null where the mean size is within the margin. Agreement between methods doesn't show that they're right.", "quantities": [{"quantity": "the threshold at 0 K of dissociative attachment, with the electron on what is lost, in eV", "methods_and_checks": ["A threshold is the least energy that an electron has to bring for the parts at rest, with no barrier or resonance calculated, and a negative one means that the step gives out energy. Single points in PySCF, in a triple-zeta basis with diffuse functions (quadruple zeta for CCSD(T)), on ωB97X-D3(BJ) structures, with a shared spin–orbit shift and, unless the value is vertical, zero-point energy. A member may never have been made. Each ion has the lowest form that any start reached. Other isomers weren't searched for, and may lie lower. Thresholds of attachment aren't checked against measurements."], "members": [{"member": "e⁻ + Ti(OiPr)3 → Ti(OiPr)2 + OiPr⁻", "ωB97M-V": 2.93, "PBE0-D3(BJ)": 2.93, "r²SCAN-D4": 2.99, "B2GP-PLYP-D3(BJ)": 2.99}, {"member": "e⁻ + Zr(OiPr)3 → Zr(OiPr)2 + OiPr⁻", "note": "The methods disagree on the spin of Zr(OiPr)2: the triplet is lower in r²SCAN-D4, by up to 0.02 eV. The relaxed Zr(OiPr)2 is taken as the singlet in every method. In ωB97M-V, Zr(OiPr)2 is a mixture of spins (⟨S²⟩ is 0.46, against 0.00 for a pure singlet), and no energy is corrected for that.", "ωB97M-V": 3.46, "PBE0-D3(BJ)": 3.5, "r²SCAN-D4": 3.46, "B2GP-PLYP-D3(BJ)": 3.62}, {"member": "e⁻ + Hf(OiPr)3 → Hf(OiPr)2 + OiPr⁻", "ωB97M-V": 3.11, "PBE0-D3(BJ)": 3.31, "r²SCAN-D4": 3.59, "B2GP-PLYP-D3(BJ)": 3.22}, {"member": "e⁻ + V(OiPr)3 → V(OiPr)2 + OiPr⁻", "ωB97M-V": 1.78, "PBE0-D3(BJ)": 1.75, "r²SCAN-D4": 1.89, "B2GP-PLYP-D3(BJ)": 1.77}, {"member": "e⁻ + B(OiPr)3 → B(OiPr)2 + OiPr⁻", "ωB97M-V": 4.18, "PBE0-D3(BJ)": 3.95, "r²SCAN-D4": 3.82, "B2GP-PLYP-D3(BJ)": 4.05}, {"member": "e⁻ + Al(OiPr)3 → Al(OiPr)2 + OiPr⁻", "ωB97M-V": 3.36, "PBE0-D3(BJ)": 3.1, "r²SCAN-D4": 3.05, "B2GP-PLYP-D3(BJ)": 3.26}, {"member": "e⁻ + In(OiPr)3 → In(OiPr)2 + OiPr⁻", "ωB97M-V": 1.4, "PBE0-D3(BJ)": 1.24, "r²SCAN-D4": 1.15, "B2GP-PLYP-D3(BJ)": 1.39}], "agreement": {"margin": 0.05, "all methods": {"on_each_member's_sign": {"agree": 7, "disagree": 0}, "on_each_pair's_order": {"agree": 19, "disagree": 2}}, "PBE0-D3(BJ) against ωB97M-V": {"on_each_member's_sign": {"agree": 7, "disagree": 0}, "on_each_pair's_order": {"agree": 20, "disagree": 1}, "mean_difference": -0.0629, "mean_absolute_difference_as_percent_of_the_mean_size": 4.5, "mean_absolute_difference_in_changes_between_members_as_percent_of_their_mean_size": 17.1}, "r²SCAN-D4 against ωB97M-V": {"on_each_member's_sign": {"agree": 7, "disagree": 0}, "on_each_pair's_order": {"agree": 19, "disagree": 2}, "mean_difference": -0.0386, "mean_absolute_difference_as_percent_of_the_mean_size": 7.8, "mean_absolute_difference_in_changes_between_members_as_percent_of_their_mean_size": 30.3}, "B2GP-PLYP-D3(BJ) against ωB97M-V": {"on_each_member's_sign": {"agree": 7, "disagree": 0}, "on_each_pair's_order": {"agree": 20, "disagree": 0, "too_close_to_tell": 1}, "mean_difference": 0.0114, "mean_absolute_difference_as_percent_of_the_mean_size": 2.9, "mean_absolute_difference_in_changes_between_members_as_percent_of_their_mean_size": 11.2}}}, {"quantity": "the threshold at 0 K of dissociative ionisation, in eV", "methods_and_checks": ["A threshold is the least energy that an electron has to bring for the parts at rest, with no barrier or resonance calculated, and a negative one means that the step gives out energy. Single points in PySCF, in a triple-zeta basis with diffuse functions (quadruple zeta for CCSD(T)), on ωB97X-D3(BJ) structures, with a shared spin–orbit shift and, unless the value is vertical, zero-point energy. A member may never have been made. Each ion has the lowest form that any start reached. Other isomers weren't searched for, and may lie lower. The check that follows covers only the members that are marked as within it. On 16 measured thresholds of dissociative ionisation (of halomethanes, three hydrides and three carbonyls), ωB97M-V is off by a mean of 0.25 eV (2.1%), which passes the limit of 3% that was set beforehand, as do its trends."], "members": [{"member": "e⁻ + Ti(OiPr)3 → Ti(OiPr)2⁺ + OiPr + 2 e⁻", "ωB97M-V": 10.81, "PBE0-D3(BJ)": 10.7, "r²SCAN-D4": 10.72, "B2GP-PLYP-D3(BJ)": 10.89}, {"member": "e⁻ + Zr(OiPr)3 → Zr(OiPr)2⁺ + OiPr + 2 e⁻", "ωB97M-V": 10.77, "PBE0-D3(BJ)": 10.59, "r²SCAN-D4": 10.56, "B2GP-PLYP-D3(BJ)": 10.83}, {"member": "e⁻ + Hf(OiPr)3 → Hf(OiPr)2⁺ + OiPr + 2 e⁻", "ωB97M-V": 10.94, "PBE0-D3(BJ)": 10.71, "r²SCAN-D4": 10.8, "B2GP-PLYP-D3(BJ)": 10.93}, {"member": "e⁻ + V(OiPr)3 → V(OiPr)2⁺ + OiPr + 2 e⁻", "ωB97M-V": 10.38, "PBE0-D3(BJ)": 10.25, "r²SCAN-D4": 10.48, "B2GP-PLYP-D3(BJ)": 10.33}, {"member": "e⁻ + B(OiPr)3 → B(OiPr)2⁺ + OiPr + 2 e⁻", "ωB97M-V": 11.27, "PBE0-D3(BJ)": 11.15, "r²SCAN-D4": 11.1, "B2GP-PLYP-D3(BJ)": 11.26}, {"member": "e⁻ + Al(OiPr)3 → Al(OiPr)2⁺ (rearranged) + OiPr + 2 e⁻", "note": "Al(OiPr)2⁺ has 1 new Al–C contact at a bonding distance (2.24 Å). So this value isn't comparable with an intact ion's.", "ωB97M-V": 11.44, "PBE0-D3(BJ)": 11.25, "r²SCAN-D4": 11.26, "B2GP-PLYP-D3(BJ)": 11.54}, {"member": "e⁻ + In(OiPr)3 → In(OiPr)2⁺ + OiPr + 2 e⁻", "note": "In ωB97M-V the form found of In(OiPr)2⁺ lies 0.09 eV above In(OiPr) and OiPr⁺ (rearranged), so it's at best metastable, and a loose complex of those would be lower.", "ωB97M-V": 10.0, "PBE0-D3(BJ)": 9.75, "r²SCAN-D4": 9.74, "B2GP-PLYP-D3(BJ)": 10.03}], "agreement": {"margin": 0.05, "all methods": {"on_each_member's_sign": {"agree": 7, "disagree": 0}, "on_each_pair's_order": {"agree": 19, "disagree": 0, "too_close_to_tell": 2}}, "PBE0-D3(BJ) against ωB97M-V": {"on_each_member's_sign": {"agree": 7, "disagree": 0}, "on_each_pair's_order": {"agree": 19, "disagree": 0, "too_close_to_tell": 2}, "mean_difference": -0.173, "mean_absolute_difference_as_percent_of_the_mean_size": 1.6, "mean_absolute_difference_in_changes_between_members_as_percent_of_their_mean_size": 11.2}, "r²SCAN-D4 against ωB97M-V": {"on_each_member's_sign": {"agree": 7, "disagree": 0}, "on_each_pair's_order": {"agree": 20, "disagree": 0, "too_close_to_tell": 1}, "mean_difference": -0.136, "mean_absolute_difference_as_percent_of_the_mean_size": 1.5, "mean_absolute_difference_in_changes_between_members_as_percent_of_their_mean_size": 21.7}, "B2GP-PLYP-D3(BJ) against ωB97M-V": {"on_each_member's_sign": {"agree": 7, "disagree": 0}, "on_each_pair's_order": {"agree": 19, "disagree": 0, "too_close_to_tell": 2}, "mean_difference": 0.0286, "mean_absolute_difference_as_percent_of_the_mean_size": 0.4, "mean_absolute_difference_in_changes_between_members_as_percent_of_their_mean_size": 11.2}}}, {"quantity": "the threshold at 0 K of dissociative attachment, with the electron on what remains, in eV", "methods_and_checks": ["A threshold is the least energy that an electron has to bring for the parts at rest, with no barrier or resonance calculated, and a negative one means that the step gives out energy. Single points in PySCF, in a triple-zeta basis with diffuse functions (quadruple zeta for CCSD(T)), on ωB97X-D3(BJ) structures, with a shared spin–orbit shift and, unless the value is vertical, zero-point energy. A member may never have been made. Each ion has the lowest form that any start reached. Other isomers weren't searched for, and may lie lower. Thresholds of attachment aren't checked against measurements."], "members": [{"member": "e⁻ + Ti(OiPr)3 → Ti(OiPr)2⁻ + OiPr", "note": "In the reference determinant of B2GP-PLYP-D3(BJ), Ti(OiPr)2⁻ is a mixture of spins (⟨S²⟩ is 1.04, against 0.75 for a pure doublet), which makes B2GP-PLYP-D3(BJ) less sure.", "ωB97M-V": 4.02, "PBE0-D3(BJ)": 4.15, "r²SCAN-D4": 4.31, "B2GP-PLYP-D3(BJ)": 4.33}, {"member": "e⁻ + Zr(OiPr)3 → Zr(OiPr)2⁻ + OiPr", "ωB97M-V": 4.54, "PBE0-D3(BJ)": 4.57, "r²SCAN-D4": 4.58, "B2GP-PLYP-D3(BJ)": 4.74}, {"member": "e⁻ + Hf(OiPr)3 → Hf(OiPr)2⁻ + OiPr", "ωB97M-V": 4.71, "PBE0-D3(BJ)": 4.69, "r²SCAN-D4": 4.79, "B2GP-PLYP-D3(BJ)": 4.89}, {"member": "e⁻ + V(OiPr)3 → V(OiPr)2⁻ + OiPr", "note": "In the reference determinant of B2GP-PLYP-D3(BJ), V(OiPr)2⁻ is a mixture of spins (⟨S²⟩ is 2.71, against 2.00 for a pure triplet), which makes B2GP-PLYP-D3(BJ) less sure.", "ωB97M-V": 3.07, "PBE0-D3(BJ)": 3.21, "r²SCAN-D4": 3.4, "B2GP-PLYP-D3(BJ)": 3.45}, {"member": "e⁻ + B(OiPr)3 → B(OiPr)2⁻ + OiPr", "ωB97M-V": 5.32, "PBE0-D3(BJ)": 5.24, "r²SCAN-D4": 5.17, "B2GP-PLYP-D3(BJ)": 5.45}, {"member": "e⁻ + Al(OiPr)3 → Al(OiPr)2⁻ + OiPr", "ωB97M-V": 3.42, "PBE0-D3(BJ)": 3.27, "r²SCAN-D4": 3.32, "B2GP-PLYP-D3(BJ)": 3.58}, {"member": "e⁻ + In(OiPr)3 → In(OiPr)2⁻ + OiPr", "ωB97M-V": 0.5, "PBE0-D3(BJ)": 0.39, "r²SCAN-D4": 0.38, "B2GP-PLYP-D3(BJ)": 0.55}], "agreement": {"margin": 0.05, "all methods": {"on_each_member's_sign": {"agree": 7, "disagree": 0}, "on_each_pair's_order": {"agree": 20, "disagree": 1}}, "PBE0-D3(BJ) against ωB97M-V": {"on_each_member's_sign": {"agree": 7, "disagree": 0}, "on_each_pair's_order": {"agree": 21, "disagree": 0}, "mean_difference": -0.00857, "mean_absolute_difference_as_percent_of_the_mean_size": 2.6, "mean_absolute_difference_in_changes_between_members_as_percent_of_their_mean_size": 7.7}, "r²SCAN-D4 against ωB97M-V": {"on_each_member's_sign": {"agree": 7, "disagree": 0}, "on_each_pair's_order": {"agree": 20, "disagree": 1}, "mean_difference": 0.0529, "mean_absolute_difference_as_percent_of_the_mean_size": 4.3, "mean_absolute_difference_in_changes_between_members_as_percent_of_their_mean_size": 12.9}, "B2GP-PLYP-D3(BJ) against ωB97M-V": {"on_each_member's_sign": {"agree": 7, "disagree": 0}, "on_each_pair's_order": {"agree": 21, "disagree": 0}, "mean_difference": 0.201, "mean_absolute_difference_as_percent_of_the_mean_size": 5.5, "mean_absolute_difference_in_changes_between_members_as_percent_of_their_mean_size": 7.4}}}]}